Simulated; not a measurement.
{"formula": "YBiSn2O7", "space_group": "Imma", "property": "orbital make-up of the electronic states", "method": {"name": "r²SCAN, with Löwdin's projections of the states", "program": "our DFT code", "known_error": "In our tests on 61 crystals, our DFT code and VASP agreed within 0.05 eV on a centre and 1 point on a share nine times in ten, but another choice of orbitals often changes a share by 10 to 60% of itself, and typically moves a centre by 0.1 eV, or by 0.3 for an early metal's d and 0.7 for a metal's p."}, "notes": ["Our DFT code projects the states on free atoms' orbitals, made orthogonal by Löwdin's method, and our own script averages over energy, so counts and shares are approximate.", "A shell's centre is the mean energy of the middle 80% of its filled states, over all its element's atoms, and its marks are the means around their 10% and 90% points. Its count includes its share of the bonds, so a formally empty shell has one too.", "What a shell has below the lowest energy that is counted, as in the 2s bands of N, O and F, is left out, so its count can be short.", "Energies are from the valence-band top, and states are counted down to −12 eV, or −17 for Bi 6s and Sn 5s. A shell may have gaps between its marks, so its centre is a mean and needn't be a level. Weight in a distant band can pull a mark far out, and the centre too.", "The shares of the highest filled and the lowest empty state are means over any states that are degenerate with them. Those within 0.3 eV can differ, since a flatter band nearby can outweigh that state.", "The rest of the states lies in shells that aren't named, such as most elements' outer s, or in no orbital, as between the atoms. Most metals' empty p shells aren't projected on, so their neighbours' counts and shares take in part of that weight.", "The d shell of Y is wide enough to take in part of the neighbours' states, so its weight in the filled states can be too high.", "These states are calculated without spin–orbit coupling, which would split Bi 6p and Sn 5p.", "The remaining notes are on the crystal's structure and ground state.", "With spin–orbit coupling a gap in r²SCAN is usually too narrow, so it needn't be nearer the real one than the gap without."], "structure": {"cell": {"a": 7.397, "b": 7.455, "c": 10.526}, "sites": [["Y", "4a", 0, 0, 0], ["Bi", "4c", 0.25, 0.25, 0.25], ["Sn", "4b", 0, 0, 0.5], ["Sn", "4d", 0.25, 0.25, 0.75], ["O", "4e", 0, 0.25, 0.1158], ["O", "4e", 0, 0.25, 0.4172], ["O", "4e", 0, 0.25, 0.8344], ["O", "16j", 0.2123, 0.0432, 0.6226]], "relaxed_in": "r²SCAN", "starting_structure": "a calculated one from the Materials Project"}, "values": {"filled_shells": {"Y 4d": {"electrons_per_atom": 1.1, "centre_eV": -2.79, "lower_mark_eV": -5.1, "upper_mark_eV": -0.9}, "Bi 6s": {"electrons_per_atom": 1.9, "centre_eV": -8.04, "lower_mark_eV": -9.6, "upper_mark_eV": -0.4}, "Bi 6p": {"electrons_per_atom": 1.2, "centre_eV": -3.7, "lower_mark_eV": -4.7, "upper_mark_eV": -2.3}, "Sn 5s": {"electrons_per_atom": 0.6, "centre_eV": -6.41, "lower_mark_eV": -7.5, "upper_mark_eV": -4.1}, "Sn 5p": {"electrons_per_atom": 0.9, "centre_eV": -3.9, "lower_mark_eV": -5.4, "upper_mark_eV": -2.1}, "O 2p": {"electrons_per_atom": 5.0, "centre_eV": -2.41, "lower_mark_eV": -5.2, "upper_mark_eV": -0.7}}, "shares_within_0.3_eV_of_the_valence_band_top_percent": {"O 2p": 76, "Bi 6s": 20, "Y 4d": 3, "the rest": 2}, "shares_within_0.3_eV_of_the_conduction_band_bottom_percent": {"Bi 6p": 43, "O 2p": 15, "Sn 5s": 9, "Sn 5p": 8, "Y 4d": 3, "the rest": 22}, "shares_of_the_highest_filled_state_percent": {"O 2p": 78, "Bi 6s": 20, "the rest": 2}, "shares_of_the_lowest_empty_state_percent": {"Bi 6p": 51, "Sn 5p": 11, "O 2p": 8, "Sn 5s": 5, "Y 4d": 3, "the rest": 23}}, "ground_state": {"method": "r²SCAN", "program": "our DFT code", "energy_above_hull_meV_per_atom": 9, "magnetic_order": "none"}, "notes_on_the_results": {"notes": ["The remaining notes are on the crystal's structure and ground state.", "Without spin–orbit coupling, a wide gap in r²SCAN of an oxide of Bi is typically within about 10% of the measured edge of absorption."]}, "run_times": {"this_property": ["Our DFT code, r²SCAN single point with density of states (22 atoms, 5×5×5 k-mesh, 11×11×11 k-mesh for the density of states): 42 s on 16 vCPUs (AMD EPYC)."]}}